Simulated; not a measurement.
{"film": "NiAl", "face": "NiAl(110)", "precursor": "Ni(EtCp)2", "co_reactants": ["Al(CH3CH(CH2)CH3)3"], "abbreviations": {"CH3CH(CH2)CH3": "isobutyl, C4H9", "EtCpH": "1-ethylcyclopentadiene, C7H10", "EtCp": "ethylcyclopentadienyl, C7H9"}, "about": "A calculated cycle of thermal atomic layer deposition (ALD), in growth on one face of the film itself, so it says nothing of nucleation on another material. Its values are calculated, and use a measurement only where they say so. The precursor and the process may never have been tried, and volatility wasn't calculated. * marks an adsorbed species, (g) a gas and (s) a solid. Formulas show which atoms are joined, and no multiple bonds.", "caveat": "In rev-vdW-DF2's tests of this slab with Cl, CO and an adatom, a finer k-mesh than the energies' moved an energy of adsorption by up to 0.02 eV (1.2%), a wider cell (where the site was the same) by 0.01 eV (1.1%), and more held layers by 0.04 eV (2.9%), where the percentages are of those energies' mean size.", "series": ["Thermal ALD on NiAl(110) with Al(CH3CH(CH2)CH3)3, in which the metal's precursor changes", "Thermal ALD on NiAl(110) from Ni(EtCp)2, in which the co-reactant changes", "Thermal ALD from Ni(EtCp)2 and Al(CH3CH(CH2)CH3)3, in which the film or its face changes"], "conditions": "Ni(EtCp)2 at 10 Pa for 2 s, then Al(CH3CH(CH2)CH3)3 at 100 Pa for 10 s, each followed by 5 s in vacuum.", "method": {"slab": "The slab was cut from the crystal at rev-vdW-DF2's lattice (a = 2.881 Å), and is 6.2 Å thick, with its lowest 50% of atoms held and Al and Ni outermost. In rev-vdW-DF2 it had the lowest surface energy of 8 endings of 5 low-index faces that aren't polar, each in its smallest cell, at chemical potentials midway between those of the film's equilibria with its two neighbouring solids.", "dft": "Plane-wave PAW DFT in our DFT code. Each adsorbed fragment and each step was calculated alone on a slab about 11 to 14 Å wide. Learned potentials proposed poses and paths, and rev-vdW-DF2 gave the structures and the adsorbates' harmonic vibrations. r²SCAN+rVV10, optB88-vdW and RPBE are single points on those. optB88-vdW is close kin to rev-vdW-DF2, so their agreement shows little. RPBE has no dispersion, and can leave a molecule unbound on those structures, which acts as a false barrier to its landing, so its kinetics means little for bulky precursors.", "network": "The steps were listed by rule: the loss of each ligand, the scissions of small fragments, chosen transfers of H and of ligands, and the ways to volatile products. A step outside that list may be faster. A metal complex or silane that any of our cycles doses is taken only in the pose in which it lands, even where a step makes it on the face. Some have a form that is lower by 0.2 to about 2 eV, so such a step can be far too slow. A larger ligand breaks down only by the one or two routes that a rough search with the learned potential PET-MAD found easiest, and takes H in one order. That choice matters: for one Ru precursor, adding other cycles' carbon fragments cut the growth 7 to 600 times, and the precursor's own deposition thousands of times. The co-reactant by itself runs on all this cycle's steps, which depend on the precursor's ligands, so its own deposit, and whether growth counts as self-limited, can differ greatly between cycles on one face.", "rates": "Harmonic transition-state theory, on the adsorbates' own modes less a saddle's lowest, with those under 50 cm⁻¹ raised to that, and ideal gases with their full entropy. There's no tunnelling, and equivalent paths count once. Diffusion and a molecule's landing in its adsorbed state are assumed to have no barrier. An atom joins or leaves a solid, with no barrier, as a bare adatom. On a flat face a lone one usually lies well above the solid, so the last ligand may leave more easily at a real step or island. A metal atom can also do so with one of the face's O, as at a kink, and in a further run with one halogen. Either can give etching, which may or may not be real. Where DFT's layers of a compound film's own elements, or of Al or Zn, gather into islands, atoms also pass straight between those and the solids, which can speed etching as well as growth, though a step's values are a lone adatom's. Other atoms first have to leave theirs.", "simulation": "Our own mean-field rate equations, with 15 sites a nm² and nothing fitted to measurements, ran from the clean face for up to 100 cycles. Residues can go on building up for thousands, so even a growth that isn't marked as still changing may later fall, or stop. By-products never return, one with a metal, Si or B but no C or H leaves no faster than its vapour pressure in that functional allows (where it isn't also a reactant, and the calculated solids and 100 Pa of O2 can make it up; RPBE's is often many powers of ten above the others', and can give false etching), and the face keeps its structure. In a cycle, residues stay on top and block the face, and a solid that their chemical potentials favour is only noted. The precursor was also run by itself, on the steps that all its cycles on this face share, and once more with its metal's carbides, nitrides, oxides and phosphides free to grow and one atomic layer of the film within reach. Any carbon of its own can also become graphite, with no barrier, in a third such run, and in no other. In those three its own O, and its N except on a nitride, are crowded as its other fragments are. No other solid has a surface of its own, so the model can miss the growth of an oxide that ends a real window. The cycles ended sooner only where they repeated exactly, or were very slow to integrate. Any others are marked as still changing if their deposit varied by over 5% plus 0.005 atoms a nm² in the last 30, unless they swing. A swing's mean can depend on the time steps. The metal and each calculated compound of the film's two elements can grow, with no barrier to nucleation or to mixing, though a bare metal atom reaches a compound only through its pure solid, and one atomic layer of the earlier film can react in each cycle, or in the whole of a reactant's run by itself. Many windows rest on that depth. Bare foreign adatoms that are under 1e-20 a site name no solid, unless the face also holds islands of them, or bare carbon chains.", "crowding": "A fragment's binding weakens as in DFT's layers of it, or of one with the same two or more atoms other than H, and steeply beyond the densest, which a small cell can make too sharp for a large ligand. Any other, and NH3, is raised by the layer's spreading pressure times its van der Waals footprint, and if it's volatile by at most its binding. Any attraction in DFT's layers is left out, unless single atoms gather into islands. A gas with a calculated vapour pressure counts as volatile above 1e-4 Pa, a sharp switch that can itself start or stop the growth. Only this cycle's own layers lend their curves, so another cycle on this face may crowd the same fragment differently. A molecule that may lie on top of the layer takes almost no room, so one that evaporates slowly can pile up past a layer. A metal complex's saddle is raised as its reactants are, and any other by the mean of its two sides. There are no hydrogen bonds between unlike species, so NH3 and H2O are hindered too much. In 5678 of our rev-vdW-DF2 calculations of a fragment or a saddle in a layer of another, made after this rule was chosen, the mean rise was 0.52 eV, and 0.80 eV by this rule, whose mean error was 0.50 eV (77% of the rises' mean size). 40% of those layers were of O, CO, Cl or F, and 75% on pure metals. A full layer can jam, since a step's products need their whole size in it, which can give a false lack of growth. Growth can be very sensitive to those sizes: making one residue 7% smaller cut one cycle's a hundredfold, and giving fragments that differ only in H their own sizes, in place of one, moved some onsets by over 200 K, in several functionals alike. The model also assumes that H crowds only H, that bare metal atoms crowd only each other, that a co-reactant's own O, N, halogen, Si, B, Al or Zn species crowd only each other (but for O beside a halide or oxide precursor), and that all the rest crowd each other. In DFT's layers those groups do crowd each other. The assumption stands in for a real layer's defects and for reactions on top of it, so the groups' amounts can add up to more than a real face holds. One further run has a single group. Where a layer was calculated in two cells, and its lone fragment binds more strongly in the wider one than in the narrower, that gain is left out, as is any smaller repulsion."}, "checks_against_measurements": ["This model missed our pass mark against published processes (70% of each outcome right, and temperatures within 50 K, better than guessing their median and 75% in order). So did an earlier version, whose cases guided its changes. It ran at its own doses, on flat faces, and is fitted to no case, but wasn't built blind to any. Growth counted, self-limited or not, at any temperature that the paper tried, unless one foreign solid stayed favoured. The figures are rev-vdW-DF2's. Its new cases are too few for a pass. Of 6 processes that grew the metal, it grew it in 3, but all of those are just old cases with one more dose. In 6 that grew an oxide or a nitride, it grew no metal, but nothing else either. For 7 precursors, its temperatures of decomposition were a mean 219 K from the published ones (42% of the absolute temperature; +162 K with its sign), or 120 K (23%; +40 K) if their carbon can become graphite, against 85 K for guessing their median. Many of the published ones are only upper bounds, and one is disputed. On the old cases, which are no test of the changes, it grew the metal in 19 of the 24 that did (RPBE in 4, and rev-vdW-DF2 in 2 if every adsorbate crowds every other), and wrongly in 3 of the 11 that didn't. It was off by 78 K (16%; +58 K) in 18 lowest reported temperatures of growth, against 47 K for guessing, and by 267 K (50%; +255 K) in 8 of decomposition, or 126 K (24%; +37 K) with graphite, against 86 K. Temperatures outside 50 to 650 °C count as those ends, and without graphite 9 of the 15 precursors didn't decompose below 650 °C. Most of the processes that grew the metal burn the ligands of Ru, Rh or Ir, and none confirms the model's growth from a chloride, or of a silicide or an aluminide.", "Against the tabulated enthalpies of 26 whole reactions of 12 precursors (halides, carbonyls and RuO₄), for each molecule of precursor, the mean absolute error was 1.57 eV (47% of the mean size) in rev-vdW-DF2, 1.59 (47%) in r²SCAN+rVV10, 1.94 (57%) in optB88-vdW and 1.76 (52%) in RPBE. Every one was too far uphill in every method, so the methods' spread doesn't show this error. VASP repeated three of them in all but RPBE, and was a further 0.05 to 0.36 eV uphill (2% to 13% of the error). In rev-vdW-DF2, 93 differences between them of over 0.3 eV (5.1 on average) were 15% off, and 95% had the right sign. So rev-vdW-DF2 missed our pass mark (0.5 eV and 15%). For 3 that burn two precursors' ligands, the mean absolute error was 5.53 eV (8.9% of the mean size) in rev-vdW-DF2, 4.46 (7.1%) in r²SCAN+rVV10, 5.67 (9.1%) in optB88-vdW and 4.88 (7.8%) in RPBE. So rev-vdW-DF2 missed our pass mark (the same).", "Against 15 barriers of small molecules on Ru, Rh, Ir and NiAl, derived from measurements (three are those of functionals that match molecular beams, one of them RPBE), the mean absolute error was 0.41 eV (46% of the mean size) in rev-vdW-DF2, 0.50 (55%) in r²SCAN+rVV10, 0.35 (39%) in optB88-vdW and 0.16 (18%) in RPBE. On average rev-vdW-DF2 put the 7 from the gas 0.56 eV (77%) too low, the 5 splittings on the surface 0.29 eV (31%) too low and the 3 recombinations 0.28 eV (22%) too high. In rev-vdW-DF2, 29 differences between them of over 0.2 eV (0.87 on average) were 58% off, and 86% had the right sign. So rev-vdW-DF2 missed our pass mark (0.2 eV and 25%, with differences under 50% off and 85% right in sign). RPBE met it. Trends between faces are barely tested. No measured case had a halogen, a precursor or a large ligand, or was on Mo or a silicide.", "Against 9 binding energies of H, O and small molecules on Ru, Rh and Ir, derived from measurements, the mean absolute error was 0.33 eV (29% of the mean size) in rev-vdW-DF2, 0.49 (43%) in r²SCAN+rVV10, 0.33 (29%) in optB88-vdW and 0.29 (25%) in RPBE. In rev-vdW-DF2, all of them were too strong. RPBE's error is mostly that of NH₃ and two alkanes, which it binds too weakly or not at all. In rev-vdW-DF2, 7 differences between them of over 0.2 eV (0.61 on average) were 25% off, and 100% had the right sign. So rev-vdW-DF2 missed our pass mark (0.2 eV and 25%, with differences under 50% off and 85% right in sign). Trends between faces are barely tested. No measured case had a halogen, a precursor or a large ligand, or was on Mo or a compound."], "this_network": {"fragments": 67, "steps": {"with a saddle": 83, "with no saddle on their lowest proposed path": 2, "with an estimated top": 2}, "layers": 10}, "how_steps_are_given": "Each functional's list is the reaction energy and the barrier (electronic, in eV), and log10 of the rate constant per second at 200, 300 and 400 °C. All are for the bare face, and count from reactants that lie apart, so crowding changes them. A rate is the constant times each reactant's coverage, and a landing's is for one site at its dose's pressure. The bonds and the prefactor are rev-vdW-DF2's, and the prefactor goes with the electronic barrier at 300 °C. The lists of fastest steps rank only scissions, chosen transfers and desorption, and not additions or most other reverse steps, which may be faster.", "cycle": {"simulation": "rev-vdW-DF2's at 400 °C", "outcome": "no growth of NiAl, with solid C favoured; the precursor by itself deposits more if its residues can form Ni3C (which is unstable to its elements at 300 °C, and so stands for an impure film)", "route": "A closed route for one unit of film, which doesn't run at any useful rate. It's pieced together from the commonest steps in any of that simulation's cycles, with a preference for taking up a co-reactant and for ordinary by-products.", "net": {"reaction": "Al(CH3CH(CH2)CH3)3(g) + Ni(EtCp)2(g) → NiAl(s) + 2 cyclo[C(CHCH3)CHCHCHCH](g) + 3 CH3C(CH2)CH3(g) + 5/2 H2(g)", "electronic energy, and free energy at 200, 300 and 400 °C with each gas at 1 bar, in eV": {"rev-vdW-DF2": [2.19, -2.37, -3.17, -3.98], "r²SCAN+rVV10": [3.06, -1.5, -2.3, -3.11], "optB88-vdW": [2.29, -2.28, -3.08, -3.88], "RPBE": [1.16, -3.4, -4.2, -5.01]}, "agreement": "The functionals agree on the sign at 300 °C, where they differ by up to 1.90 eV, or 60% of its mean size.", "by_other_methods": {"about": "Enthalpy at 298 K, partly from measurement. The gases and the solid's free atoms are in each method, in Gaussians, with rev-vdW-DF2's vibrations. The atoms condense by their elements' measured enthalpies of sublimation (CRC Handbook, 2000), and a compound forms from its elements in rev-vdW-DF2. It has no spin–orbit coupling, whose lowering of a heavy atom would put deposition further downhill. No rate or simulation uses it. Against the tabulated enthalpies of 12 reductions of gaseous halides and oxides by H₂, the mean absolute error was 0.46 eV (20% of the mean size) in ωB97M-V, 0.55 (23%) in ωB97M(2) and 0.35 (15%) in CCSD(T). So ωB97M-V missed our pass mark (0.5 eV and 15%). On the 26 reactions by which the slabs' methods were checked, the mean absolute error was 0.72 eV (21% of the mean size) in ωB97M-V, 0.85 (25%) in ωB97M(2) and 0.32 (9.4%) in CCSD(T). On the 3 that burn ligands, the mean absolute error was 1.68 eV (2.7% of the mean size) in ωB97M-V, 1.68 (2.7%) in ωB97M(2) and 0.32 (2.1%) in CCSD(T) (on the 1 that gave a value). No scored case had Rh or Ir. The double hybrid ωB97M(2) can break down on Ni and Co complexes: it gives 4.0 eV for Ni(CO)4 → Ni + 4 CO, over twice CCSD(T)'s 1.9. No scored case had Co.", "enthalpy_at_25_°C_eV": {"ωB97M-V": 2.34, "ωB97M(2)": 3.23}}}, "doses": [{"dose": "Ni(EtCp)2", "sum": "Ni(EtCp)2(g) + Al* → NiAl(s) + 2 cyclo[C(CHCH3)CHCHCHCH](g) + H2(g)", "steps": [{"step": "Ni(EtCp)2(g) → Ni(EtCp)2*", "rev-vdW-DF2": [-1.04, 0.0, 3.7, 3.7, 3.6], "r²SCAN+rVV10": [-1.03, 0.0, 3.7, 3.7, 3.6], "optB88-vdW": [-1.14, 0.0, 3.7, 3.7, 3.6], "RPBE": [0.18, 0.18, -4.7, -4.2, -3.8]}, {"step": "Ni(EtCp)2* → Ni(EtCp)* + (EtCp)*", "rev-vdW-DF2": [-1.71, 0.75, 5.7, 6.9, 7.8], "r²SCAN+rVV10": [-1.71, 0.88, 4.4, 5.8, 6.9], "optB88-vdW": [-1.54, 0.78, 5.4, 6.7, 7.6], "RPBE": [-0.74, 1.16, 1.4, 3.3, 4.7], "bonds_at_the_saddle": "Ni–C 2.02 Å", "log10_prefactor": 13.6}, {"step": "Ni(EtCp)* → Ni(cyclo[C(CHCH3)CHCHCHCH])* + H*", "rev-vdW-DF2": [0.62, 1.03, 3.7, 5.3, 6.5], "r²SCAN+rVV10": [0.63, 1.07, 3.3, 5.0, 6.2], "optB88-vdW": [0.64, 1.06, 3.3, 5.0, 6.2], "RPBE": [0.87, 1.18, 2.1, 3.9, 5.3], "bonds_at_the_saddle": "C–H 1.90 Å", "log10_prefactor": 14.4}, {"step": "Ni(cyclo[C(CHCH3)CHCHCHCH])* → Ni* + cyclo[C(CHCH3)CHCHCHCH]*", "note": "Its top is the highest of several saddles.", "rev-vdW-DF2": [1.04, 1.35, -1.0, 1.4, 3.2], "r²SCAN+rVV10": [1.09, 1.43, -1.9, 0.7, 2.6], "optB88-vdW": [1.11, 1.43, -1.8, 0.8, 2.6], "RPBE": [1.38, 1.69, -4.6, -1.5, 0.6], "bonds_at_the_saddle": "Ni–C 2.83 Å", "log10_prefactor": 13.3}, {"step": "(EtCp)* → cyclo[C(CHCH3)CHCHCHCH]* + H*", "rev-vdW-DF2": [0.2, 0.8, 5.9, 7.1, 8.0], "r²SCAN+rVV10": [0.15, 0.82, 5.8, 7.0, 7.9], "optB88-vdW": [0.2, 0.84, 5.5, 6.8, 7.7], "RPBE": [0.45, 0.95, 4.4, 5.9, 6.9], "bonds_at_the_saddle": "C–H 1.78 Å", "log10_prefactor": 14.2}, {"step": "cyclo[C(CHCH3)CHCHCHCH]* → cyclo[C(CHCH3)CHCHCHCH](g)", "times": "2", "rev-vdW-DF2": [1.34, 1.34, 4.6, 7.0, 8.7], "r²SCAN+rVV10": [1.61, 1.61, 1.7, 4.6, 6.7], "optB88-vdW": [1.26, 1.26, 5.5, 7.8, 9.3], "RPBE": [-0.28, 0.0, 13.0, 13.1, 13.1], "log10_prefactor": 18.8}, {"step": "2 H* → H2*", "note": "Its top is the highest of several saddles.", "rev-vdW-DF2": [0.57, 0.78, 5.4, 6.9, 7.9], "r²SCAN+rVV10": [0.86, 0.87, 4.4, 6.1, 7.3], "optB88-vdW": [0.44, 0.78, 5.5, 7.0, 8.0], "RPBE": [0.36, 0.74, 5.8, 7.3, 8.3], "bonds_at_the_saddle": "H–H 1.26 Å", "log10_prefactor": 13.8}, {"step": "H2* → H2(g)", "rev-vdW-DF2": [0.04, 0.04, 11.8, 11.7, 11.6], "r²SCAN+rVV10": [0.04, 0.04, 11.8, 11.7, 11.6], "optB88-vdW": [0.05, 0.05, 11.6, 11.6, 11.5], "RPBE": [-0.01, 0.0, 12.3, 12.1, 11.9], "log10_prefactor": 12.0}, {"step": "Ni* → Ni(s)", "reaction_energy_eV": {"rev-vdW-DF2": -0.96, "r²SCAN+rVV10": -1.2, "optB88-vdW": -0.92, "RPBE": -0.87}}, {"step": "Ni(s) + Al* → NiAl(s)", "reaction_energy_eV": {"rev-vdW-DF2": -1.5, "r²SCAN+rVV10": -1.62, "optB88-vdW": -1.43, "RPBE": -1.6}}]}, {"dose": "Al(CH3CH(CH2)CH3)3", "sum": "Al(CH3CH(CH2)CH3)3(g) → Al* + 3 CH3C(CH2)CH3(g) + 3/2 H2(g)", "steps": [{"step": "Al(CH3CH(CH2)CH3)3(g) → Al(CH3CH(CH2)CH3)3*", "rev-vdW-DF2": [-1.25, 0.0, 4.8, 4.7, 4.7], "r²SCAN+rVV10": [-1.38, 0.0, 4.8, 4.7, 4.7], "optB88-vdW": [-1.36, 0.0, 4.8, 4.7, 4.7], "RPBE": [0.62, 0.62, -8.0, -6.7, -5.7]}, {"step": "Al(CH3CH(CH2)CH3)3* → Al(CH3CH(CH2)CH3)2* + CH3CH(CH2)CH3*", "rev-vdW-DF2": [-0.3, 0.08, 11.7, 11.8, 11.9], "r²SCAN+rVV10": [-0.39, 0.05, 12.0, 12.1, 12.1], "optB88-vdW": [-0.25, 0.13, 11.2, 11.4, 11.5], "RPBE": [-0.35, 0.24, 10.0, 10.4, 10.7], "bonds_at_the_saddle": "Al–C 2.82 Å", "log10_prefactor": 12.5}, {"step": "Al(CH3CH(CH2)CH3)2* → Al(CH3CH(CH2)CH3)* + CH3CH(CH2)CH3*", "rev-vdW-DF2": [0.37, 0.48, 6.7, 7.6, 8.2], "r²SCAN+rVV10": [0.24, 0.39, 7.7, 8.4, 8.9], "optB88-vdW": [0.46, 0.54, 6.1, 7.1, 7.8], "RPBE": [0.24, 0.57, 5.9, 6.9, 7.6], "bonds_at_the_saddle": "Al–C 3.13 Å", "log10_prefactor": 11.8}, {"step": "Al(CH3CH(CH2)CH3)* → Al* + CH3CH(CH2)CH3*", "rev-vdW-DF2": [1.25, 1.49, -3.2, -0.5, 1.3], "r²SCAN+rVV10": [1.39, 1.65, -4.9, -2.0, 0.1], "optB88-vdW": [1.27, 1.51, -3.4, -0.7, 1.2], "RPBE": [1.66, 1.9, -7.5, -4.1, -1.7], "bonds_at_the_saddle": "Al–C 3.27 Å", "log10_prefactor": 12.6}, {"step": "CH3CH(CH2)CH3* → CH3C(CH2)CH3* + H*", "times": "3", "rev-vdW-DF2": [-0.07, 0.66, 7.2, 8.3, 9.0], "r²SCAN+rVV10": [-0.09, 0.73, 6.5, 7.6, 8.5], "optB88-vdW": [-0.07, 0.66, 7.2, 8.2, 8.9], "RPBE": [-0.14, 0.74, 6.3, 7.5, 8.3], "bonds_at_the_saddle": "C–H 1.66 Å", "log10_prefactor": 14.0}, {"step": "CH3C(CH2)CH3* → CH3C(CH2)CH3(g)", "times": "3", "rev-vdW-DF2": [0.49, 0.49, 11.0, 11.7, 12.2], "r²SCAN+rVV10": [0.55, 0.55, 10.4, 11.2, 11.8], "optB88-vdW": [0.57, 0.57, 10.2, 11.1, 11.7], "RPBE": [-0.18, 0.0, 13.0, 13.1, 13.1], "log10_prefactor": 16.1}, {"step": "2 H* → H2*", "times": "3/2", "values": "as above"}, {"step": "H2* → H2(g)", "times": "3/2", "values": "as above"}]}]}, "competing_reactions": {"fastest_steps_of_each_reactant_and_ligand": {"Ni(EtCp)2*": [{"step": "Ni(EtCp)2* → Ni(EtCp)2(g)", "rev-vdW-DF2": [1.04, 1.04, 8.6, 10.3, 11.5], "r²SCAN+rVV10": [1.03, 1.03, 8.7, 10.4, 11.6], "optB88-vdW": [1.14, 1.14, 7.5, 9.4, 10.7], "RPBE": [-0.18, 0.0, 13.0, 13.1, 13.1], "log10_prefactor": 19.4}, {"step": "Ni(EtCp)2* → Ni(EtCp)* + (EtCp)*", "values": "as above"}, {"step": "Ni(EtCp)2* → Ni(cyclo[C(CHCH3)CHCHCHCH])(EtCp)* + H*", "rev-vdW-DF2": [-0.38, 0.87, 4.8, 6.1, 7.0], "r²SCAN+rVV10": [-0.43, 1.11, 2.2, 4.0, 5.2], "optB88-vdW": [-0.17, 0.95, 3.9, 5.4, 6.4], "RPBE": [1.04, 1.22, 1.0, 3.0, 4.4], "bonds_at_the_saddle": "C–H 1.79 Å", "log10_prefactor": 13.7}], "Al(CH3CH(CH2)CH3)3*": [{"step": "Al(CH3CH(CH2)CH3)3* → Al(CH3CH(CH2)CH3)2* + CH3CH(CH2)CH3*", "values": "as above"}, {"step": "Al(CH3CH(CH2)CH3)3* → Al(CH3CH(CH2)CH3)3(g)", "rev-vdW-DF2": [1.25, 1.25, 5.8, 8.0, 9.6], "r²SCAN+rVV10": [1.38, 1.38, 4.4, 6.9, 8.6], "optB88-vdW": [1.36, 1.36, 4.6, 7.0, 8.7], "RPBE": [-0.62, 0.0, 13.0, 13.1, 13.1], "log10_prefactor": 19.0}], "(EtCp)*": [{"step": "(EtCp)* → cyclo[C(CHCH3)CHCHCHCH]* + H*", "values": "as above"}], "CH3CH(CH2)CH3*": [{"step": "CH3CH(CH2)CH3* → CH3C(CH2)CH3* + H*", "values": "as above"}, {"step": "CH3CH(CH2)CH3* → CH3CH(CH)CH3* + H*", "rev-vdW-DF2": [0.29, 0.74, 6.2, 7.4, 8.2], "r²SCAN+rVV10": [0.16, 0.68, 6.9, 8.0, 8.7], "optB88-vdW": [0.38, 0.83, 5.2, 6.6, 7.5], "RPBE": [0.46, 0.9, 4.5, 6.0, 7.0], "bonds_at_the_saddle": "C–H 1.82 Å", "log10_prefactor": 13.9}]}, "the_precursor_alone": {"about": "One dose and purge of the precursor on the clean face at 400 °C, in rev-vdW-DF2's simulation.", "gases_given_off_less_taken_up_per_nm2": {"cyclo[C(CHCH3)CHCHCHCH](g)": 50, "H2(g)": 26, "Ni(EtCp)2(g)": -25, "EtCpH(g)": 0.0077}, "left_on_each_nm2": {"Ni*": 1.7, "C2*": 0.15, "C*": 0.11, "CCCHCHCC*": 0.056}, "one_of_its_routes": "Ni(EtCp)2(g) → Ni(s) + 2 cyclo[C(CHCH3)CHCHCHCH](g) + H2(g)", "steps": [{"step": "Ni(EtCp)2(g) → Ni(EtCp)2*", "values": "as above"}, {"step": "Ni(EtCp)2* → Ni(EtCp)* + (EtCp)*", "values": "as above"}, {"step": "Ni(EtCp)* → Ni(cyclo[C(CHCH3)CHCHCHCH])* + H*", "values": "as above"}, {"step": "Ni(cyclo[C(CHCH3)CHCHCHCH])* → Ni* + cyclo[C(CHCH3)CHCHCHCH]*", "values": "as above"}, {"step": "(EtCp)* → cyclo[C(CHCH3)CHCHCHCH]* + H*", "values": "as above"}, {"step": "cyclo[C(CHCH3)CHCHCHCH]* → cyclo[C(CHCH3)CHCHCHCH](g)", "times": "2", "values": "as above"}, {"step": "2 H* → H2*", "values": "as above"}, {"step": "H2* → H2(g)", "values": "as above"}, {"step": "Ni* → Ni(s)", "values": "as above"}]}, "by_thermodynamics": {"about": "Each reactant's most favourable overall reaction by itself or with the film, whatever its rate, among the calculated solids and this network's gases, by rev-vdW-DF2's free energy at 300 °C.", "Ni(EtCp)2": {"reaction": "3/2 NiAl(s) + Ni(EtCp)2(g) → 1/2 Ni5Al3(s) + 19/2 C(s) + 9/2 CH4(g)", "electronic energy, and free energy at 200, 300 and 400 °C with each gas at 1 bar, in eV": {"rev-vdW-DF2": [-6.07, -8.1, -8.47, -8.82], "r²SCAN+rVV10": [-5.8, -7.83, -8.2, -8.55], "optB88-vdW": [-6.22, -8.25, -8.62, -8.97], "RPBE": [-5.11, -7.14, -7.51, -7.86]}, "agreement": "The functionals agree on the sign at 300 °C, where they differ by up to 1.11 eV, or 14% of its mean size."}, "Al(CH3CH(CH2)CH3)3": {"reaction": "2 NiAl(s) + Al(CH3CH(CH2)CH3)3(g) → Ni2Al3(s) + 21/4 C(s) + 27/4 CH4(g)", "electronic energy, and free energy at 200, 300 and 400 °C with each gas at 1 bar, in eV": {"rev-vdW-DF2": [-3.13, -6.94, -7.64, -8.32], "r²SCAN+rVV10": [-3.15, -6.96, -7.66, -8.35], "optB88-vdW": [-3.13, -6.94, -7.64, -8.32], "RPBE": [-3.36, -7.17, -7.88, -8.56]}, "agreement": "The functionals agree on the sign at 300 °C, where they differ by up to 0.24 eV, or 3% of its mean size."}}, "decomposition_in_the_gas": {"method": "Single points in Gaussian bases in our DFT code, on PBE0-D3(BJ) structures, for the single steps that a search with the learned potential OrbMol-v2 found likeliest. Saddles have transition-state theory's rates, and bonds that break without one a ceiling, from rejoining at every collision. The rates are for 10 Pa of the vapour in 100 Pa of N2, and are forward ones alone, so less is lost where the products rejoin. Surfaces, chains and routes of several steps aren't counted, and can be far faster. Against 5 measured rates of silanes' and aluminium alkyls' eliminations at high pressure, the rates were off by a mean factor of 18.1 in ωB97M-V, 19.8 in PBE0-D3(BJ) and 86.0 in r²SCAN-D4. As free-energy barriers, in ωB97M-V, 8 differences between them of over 0.2 eV (0.68 on average) were 29% off, and 100% had the right sign. So ωB97M-V missed our pass mark (tenfold, with differences under 50% off and 85% right in sign). No transition metal's rate was checked, nor the slowing at low pressure. These rates aren't in the simulation.", "Ni(EtCp)2": {"fastest_at_400_°C": "Ni(EtCp)2 → NiH(EtCp) + cyclo[C(CHCH3)CHCHCHCH]", "log10 of a ceiling on the calculated channels' forward rate per second at 200, 300 and 400 °C": {"ωB97M-V": [-12.8, -8.1, -4.6], "PBE0-D3(BJ)": [-11.4, -7.0, -3.7], "r²SCAN-D4": [-8.5, -4.0, -0.8], "ωB97M(2)": [-11.2, -6.0, -2.4]}}, "Al(CH3CH(CH2)CH3)3": {"fastest_at_400_°C": "Al(CH3CH(CH2)CH3)3 → AlH(CH3CH(CH2)CH3)2 + CH3C(CH2)CH3", "doubts": ["Some of these results are doubtful; see the notes after them."], "log10 of the calculated channels' forward rate per second at 200, 300 and 400 °C": {"ωB97M-V": [1.4, 3.6, 5.1], "PBE0-D3(BJ)": [2.2, 4.3, 5.7], "r²SCAN-D4": [3.6, 5.4, 6.4], "ωB97M(2)": [1.1, 3.3, 4.9], "CCSD(T)": [1.1, 3.3, 4.9]}, "notes_on_the_results": {"doubts": ["This molecule is one of the check's. At 140 °C and high pressure, ωB97M-V's rate for single molecules is 280 times too fast."]}}}}, "simulated_growth": {"about": "Simulated every 25 °C. Growth is the metal's atoms a nm² in the last cycle, and counts from 0.15. It's unlimited, as in chemical vapour deposition, if it's over 30 or if a dose of the precursor by itself still deposits over a quarter as much after 200 to 1,900 s of it, on the shared steps, which lack any traps or routes that this cycle's add. That deposit may then still be changing, by tenfold or more. What one reactant deposits otherwise is named at about that share, and etching is a net loss of the metal. Such rates assume an endless supply of gas. Self-limited growth needn't be saturated, since the cycle may clear the residues that stop a reactant by itself. A window is where growth is self-limited, the metal's share of the deposit is within 9 at.% of the film's, the precursor doesn't go on depositing with its residues, and no foreign solid is named. One is named only if it's favoured at the end of every dose (in unlimited growth, of the precursor's), among the elements and the incomplete set of compounds, nearly all binary, that were calculated. The face also has to hold over one atom a nm² of each of its foreign elements, even if only in whole ligands, so a solid may be favoured within a window too. Of several, the one that gains most for each of its atoms is named, though another may be more stable. All four functionals put every checked deposition from a halide, a carbonyl or RuO4 too far uphill, by about half of its enthalpy's mean size, so a lack of growth, or etching, may be false even where they agree.", "doubt": "Any metal from the precursor by itself grows at this compound face's rates, though it would soon cover the face, so such growth may be false. The precursor's carbon has no sink in the model's main runs, so any that stays shuts the face, and limits the growth by assumption. A lack of deposition by the precursor alone, or a window's upper end, is therefore no sign that it's stable. In the other limit, if its carbon can also become graphite with no barrier, which may be too easy, the precursor alone first goes on depositing at 225 °C in rev-vdW-DF2. Only bare C atoms and chains become graphite, so any other fragments can jam the face, and delay that by over 100 K.", "rev-vdW-DF2": {"outcomes": {"50 to 325 °C": "no growth of NiAl, with solid C favoured", "350 to 575 °C": "no growth of NiAl, with solid C favoured; the precursor by itself deposits more if its residues can form Ni3C (which is unstable to its elements at 300 °C, and so stands for an impure film)", "600 °C": "no growth of NiAl, with solid C favoured; the co-reactant by itself, from the clean face, goes on depositing its own metal; the precursor by itself deposits more if its residues can form Ni3C (which is unstable to its elements at 300 °C, and so stands for an impure film)", "625 to 650 °C": "no growth of NiAl, with solid C favoured; the precursor by itself deposits more if its residues can form Ni3C (which is unstable to its elements at 300 °C, and so stands for an impure film)"}, "°C": [100, 150, 200, 250, 300, 350, 400], "Ni in a cycle": [0, 0, 0.12, 0, 0, 0, 0], "Al in a cycle": [0, 0, 0.043, 0.016, 0.022, 0.031, 0.03], "Ni from the precursor alone, with no sink for its carbon": [0, 0, 0.068, 0.86, 0.36, 0.23, 0.13], "the same if its residues can form solids": [0, 0, 0.068, 0.86, 0.36, 1.4, 13], "Ni from the precursor alone, if its residues can form solids, and its carbon graphite, with no barrier": [0, 0, 0.068, 1.1, 1.1, 7.3, 21], "still_changing_in_the_last_cycle": "200 to 250, 375 to 425, 475 and 550 to 650 °C", "earlier_cycles_that_did_grow_where_the_last_doesn't,_if_ten_or_more": {"200 °C": 16, "225 °C": 29}, "C left in broken ligands by its first dose": [0.25, 0.44, 0.8, 0.52, 0.2, 0.77, 0.74], "at_400_°C_where_the_cycles_give_no_growth": {"left_on_each_nm2": {"Al*": 13, "Al(CH3CH(CH2)CH3)*": 3.2, "CCCHCHCC*": 3.1, "cyclo[C(CC)CCHCHCH]*": 0.45}}}, "r²SCAN+rVV10": {"outcomes": {"50 to 475 °C": "no growth of NiAl, with solid C favoured", "500 to 650 °C": "no growth of NiAl, with solid C favoured; the precursor by itself deposits more if its residues can form Ni3C (which is unstable to its elements at 300 °C, and so stands for an impure film)"}, "°C": [100, 150, 200, 250, 300, 350, 400], "Ni in a cycle": [0, 0, 0, 0, 0, 0, 0], "Al in a cycle": [0, 0, 0, 0, 0, 0.0073, 0], "Ni from the precursor alone, with no sink for its carbon": [0, 0, 0, 0.026, 0.0096, 0.023, 0.023], "Ni from the precursor alone, if its residues can form solids, and its carbon graphite, with no barrier": [0, 0, 0, 0.028, 0.025, 0.23, 1.1], "C left in broken ligands by its first dose": [4.5, 4.2, 3.8, 3.1, 3.4, 3.9, 2.5], "at_400_°C_where_the_cycles_give_no_growth": {"left_on_each_nm2": {"Al*": 4.4, "CCCHCHCC*": 3.3, "Al(CH3CH(CH2)CH3)*": 3.2, "cyclo[C(CC)CCHCHCH]*": 0.3}, "most_limiting_step": "The face is still slowly filling with C, of which the doses remove less than they bring."}}, "optB88-vdW": {"outcomes": {"50 to 200 °C": "no growth of NiAl, with solid C favoured", "225 °C": "unlimited growth, with solid C favoured", "250 to 300 °C": "no growth of NiAl, with solid C favoured", "325 to 400 °C": "no growth of NiAl, with solid C favoured; the precursor by itself deposits more if its residues can form Ni3C (which is unstable to its elements at 300 °C, and so stands for an impure film)", "425 to 500 °C": "no growth of NiAl, with solid C favoured; the co-reactant by itself, from the clean face, goes on depositing its own metal; the precursor by itself deposits more if its residues can form Ni3C (which is unstable to its elements at 300 °C, and so stands for an impure film)", "525 to 625 °C": "the cycles deposit an excess of the co-reactant's metal, with solid C favoured; the co-reactant by itself, from the clean face, goes on depositing its own metal; the precursor by itself deposits more if its residues can form Ni3C (which is unstable to its elements at 300 °C, and so stands for an impure film)", "650 °C": "no growth of NiAl, with solid C favoured; the precursor by itself deposits more if its residues can form Ni3C (which is unstable to its elements at 300 °C, and so stands for an impure film)"}, "°C": [100, 150, 200, 250, 300, 350, 400], "Ni in a cycle": [0, 0, 0.035, 0.078, 0, 0, 0], "Al in a cycle": [0, 0, 0.026, 0.56, 0.11, 0.25, 0.15], "Ni from the precursor alone, with no sink for its carbon": [0, 0, 0.015, 0.49, 2.9, 1.2, 4.0], "the same if its residues can form solids": [0, 0, 0.015, 0.49, 3.0, 6.4, 38], "Ni from the precursor alone, if its residues can form solids, and its carbon graphite, with no barrier": [0, 0, 0.015, 0.49, 3.0, 7.4, 37], "atoms from Al(CH3CH(CH2)CH3)3 alone, in one dose after a long exposure of the clean face": [0, 0, 0.017, 0.024, 0.029, 0.036, 0.14], "still_changing_in_the_last_cycle": "250 to 400 and 475 to 625 °C", "earlier_cycles_that_did_grow_where_the_last_doesn't,_if_ten_or_more": {"250 °C": 77, "275 °C": 23}, "where_the_layer_swings_from_cycle_to_cycle_so_that_the_last_ones'_mean_is_given": "650 °C", "C left in broken ligands by its first dose": [0.025, 0.15, 0.71, 1.3, 0.01, 0.053, 0.19], "at_200_°C_where_the_cycles_give_no_growth": {"left_on_each_nm2": {"Al(CH3CH(CH2)CH3)*": 3.2, "Ni(EtCp)*": 2.2, "Ni(cyclo[C(CHCH3)CHCHCHCH])*": 0.12, "CCHCHCC*": 0.074}, "most_limiting_step": "Ni(cyclo[C(CHCH3)CHCHCHCH])* → Ni* + cyclo[C(CHCH3)CHCHCHCH]*, in the dose and purge of Al(CH3CH(CH2)CH3)3. Its barrier on the bare face is 1.43 eV. Made ten times faster both ways, it raises the growth a few cycles later from 0.035 to 0.22, the most of 14 tried that pile up no residue. Over the last 20 of 200 more cycles the mean growth is 0.22 with that haste, and 0.034 without. It makes a bare adatom, which real growth may not need."}}, "RPBE": {"outcomes": {"50 to 650 °C": "no growth of NiAl"}, "°C": [100, 150, 200, 250, 300, 350, 400], "Ni in a cycle": [0, 0, 0, 0, 0, 0, 0], "Al in a cycle": [0, 0, 0, 0, 0, 0, 0], "Ni from the precursor alone, with no sink for its carbon": [0, 0, 0, 0, 0, 0, 0], "Ni from the precursor alone, if its residues can form solids, and its carbon graphite, with no barrier": [0, 0, 0, 0, 0, 0, 0], "C left in broken ligands by its first dose": [0, 0, 0, 0, 0, 0, 0], "at_400_°C_where_the_cycles_give_no_growth": {"left_on_each_nm2": {}, "most_limiting_step": "Al(CH3CH(CH2)CH3)3* → Al(CH3CH(CH2)CH3)2* + CH3CH(CH2)CH3*, in the dose and purge of Al(CH3CH(CH2)CH3)3. Its barrier on the bare face is 0.24 eV. Made ten times faster both ways, it raises the growth a few cycles later from 8e-08 to 5.5e-07, the most of 19 tried that pile up no residue. Over the last 20 of 200 more cycles the mean growth is 7.5e-07 with that haste, and 8e-08 without."}}, "rev-vdW-DF2, if every adsorbate crowds every other": {"50 to 300 °C": "no growth of NiAl, with solid C favoured", "325 to 650 °C": "no growth of NiAl, with solid C favoured; the precursor by itself deposits more if its residues can form Ni3C (which is unstable to its elements at 300 °C, and so stands for an impure film)"}}, "one_simulated_cycle": {"about": "Cycle 100 of rev-vdW-DF2's simulation at 400 °C, on each nm². Only the largest amounts are given.", "doses": [{"dose": "Ni(EtCp)2", "gases_given_off_less_taken_up": {}, "left_after_its_purge": {"Al*": 13, "Al(CH3CH(CH2)CH3)*": 3.2, "CCCHCHCC*": 3.1, "cyclo[C(CC)CCHCHCH]*": 0.45}, "change_in_solids": {}}, {"dose": "Al(CH3CH(CH2)CH3)3", "gases_given_off_less_taken_up": {"CH3C(CH2)CH3(g)": 0.089, "H2(g)": 0.044, "Al(CH3CH(CH2)CH3)3(g)": -0.03}, "left_after_its_purge": {"Al*": 13, "Al(CH3CH(CH2)CH3)*": 3.2, "CCCHCHCC*": 3.1, "cyclo[C(CC)CCHCHCH]*": 0.45}, "change_in_solids": {}}]}, "simulated_window_up_to_400_°C": {"rev-vdW-DF2": "none", "r²SCAN+rVV10": "none", "optB88-vdW": "none", "RPBE": "none", "agreement": "No functional has one.", "rev-vdW-DF2, if every adsorbate crowds every other": "none"}}